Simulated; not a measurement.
{"formula": "HoAgTe2", "space_group": "P-42_1m", "property": "large polarons", "method": {"name": "r²SCAN+rVV10, by Fröhlich's model and Feynman's solution of it, from the band masses, the Born charges and the vibrations at Γ, with the response to a field in r²SCAN", "program": "our DFT code", "known_error": "In our tests on six simple semiconductors and halides, the electrons' coupling lay within 20% of the value that follows from measurements in five (listed by Devreese, arXiv:cond-mat/0004497) and was half of it in CuCl (whose measured phonon we took from memory), and holes, edges of d or f bands and compounds of Pb, Bi or Po weren't tested; none of those tests used our PAW files with 4f in the core."}, "notes": ["Spin–orbit coupling is left out. Where an edge is made of the levels of Te, other than s levels, it can change that carrier's mass severalfold, and the other values change with the mass.", "With 4f held in the core, the band edges are those of the other electrons, and the real crystal may have a 4f level between them.", "Masses are in electron masses, at the polar phonons' energy from each band edge, and α is the Fröhlich coupling. The model leaves out short-range forces, which can trap a carrier whatever its α.", "Here k is in the reciprocal vectors of the cell that is given.", "The remaining notes are on the crystal's structure and ground state.", "Ho is calculated as trivalent, with its 4f electrons held in the core, so their moment and levels are left out. Its PAW file is pslibrary's, regenerated with an added f projector that was set by agreement with VASP.", "r²SCAN+rVV10 puts Cu's and Ag's filled d levels too high, so such a compound's gap is typically 0.6 to 1.1 eV too narrow, and can close.", "The ground state's values with spin–orbit coupling are our DFT code's without it, plus the changes that VASP finds in r²SCAN, since our DFT code can't add it with our PAW files that hold 4f electrons in the core."], "caution": "Some of these results are doubtful; see the notes after them.", "structure": {"cell": {"a": 7.072, "c": 4.604}, "sites": [["Ag", "2a", 0, 0, 0], ["Ho", "2c", 0, 0.5, 0.1961], ["Te", "4e", 0.2028, 0.7028, 0.7096]], "relaxed_in": "r²SCAN+rVV10", "starting_structure": "a calculated one from the Materials Project"}, "values": {"electron_frohlich_coupling": 0.742, "electron_polaron_binding_meV": 13, "electron_polaron_mass_m_e": 0.39, "hole_frohlich_coupling": 0.789, "hole_polaron_binding_meV": 14, "hole_polaron_mass_m_e": 0.47, "mean_longitudinal_polar_phonon_meV": 18}, "ground_state": {"method": "r²SCAN+rVV10", "program": "our DFT code", "energy_above_hull_meV_per_atom": 0, "magnetic_order_without_4f_moments": "none"}, "notes_on_the_results": {"notes": ["ε∞ is 9.92 and ε₀ is 17.6, and 1/ε∞ − 1/ε₀, as a mean over directions, is 0.0441. The longitudinal polar modes that screen most lie between 15 and 21 meV.", "Electrons, at a point near k = (0, 0, 0.06): the conductivity mass is 0.34, and α uses ⟨√m⟩² = 0.36. Summed over the polar modes, α is 0.74, and with a mean phonon of 18 meV the length √(ħ/2mω) is 24.2 Å. The polaron is bound by 13.4 meV, and its mass is 0.39.", "Holes, at Γ: the conductivity mass is 0.41, and α uses ⟨√m⟩² = 0.41. Summed over the polar modes, α is 0.79, and with a mean phonon of 18 meV the length √(ħ/2mω) is 22.7 Å. The polaron is bound by 14.3 meV, and its mass is 0.47.", "With so narrow a calculated gap, ε∞ and a light band's mass can be far off, and the polarons' values with them.", "The remaining notes are on the crystal's structure and ground state.", "Learned potentials relaxed some other structures of this formula and put them higher, and DFT didn't calculate them, so one may still be lower."]}, "run_times": {"this_property": ["Our DFT code, r²SCAN+rVV10 finite-difference Γ-point phonons with their ground state (8 atoms, 90 k-points): 2.1 min on 16 vCPUs (AMD EPYC).", "Our DFT code, r²SCAN DFPT permittivity and Born charges with their ground state (8 atoms, 90 k-points, 1,400-point k-mesh for the field's response in a reduced basis): 2.3 min on 16 vCPUs (AMD EPYC).", "Our DFT code, r²SCAN+rVV10 single point with band energies, 2 runs (8 atoms, 48 k-points, bands at 49 k-points): 22 s each on 4 vCPUs (AMD EPYC).", "Together these used 73 vCPU-minutes."]}}